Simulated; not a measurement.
{"property": "formation energy and charge levels of a defect in a 2D semiconductor or insulator", "host": "monolayer MoTe₂ (2H)", "formula": "MoTe2", "defect": "Re on a site of Te", "symbol": "Re_Te", "series": ["Atoms on a site of Te, in monolayer MoTe₂, with what is put in changing", "Monolayers with Re on the site of an anion, with the host changing"], "method": "Plane-wave PAW DFT in our DFT code, on a free-standing monolayer that repeats only in its plane, with no symmetry and no vibrations. r²SCAN+rVV10 made 81 rough relaxations in a cell of 36 sites at one k-point, from different sites, remade bonds, random moves and net spins, and from the lowest neutral shapes among 120 relaxations in a learned potential. The search had no starts from the learned potential PET-MAD. In 3,051 other cases its starts gave a neutral form over 0.1 eV (4% of a typical gap) below the other first starts' in 1.0%, and such a form of another defect in 2.4%. That test covered only neutral states. r²SCAN+rVV10 relaxed the lowest few at each charge in the main cell of 108 sites at Γ, and HSE06, which has no dispersion here, relaxed the lowest few of those, and each charge's shape at the next. r²SCAN+rVV10 also tried HSE06's lowest. rev-vdW-DF2 relaxed only r²SCAN+rVV10's lowest, or failing that HSE06's. Each of these three functionals has its own lattice, which is held. Forces were brought under 0.025 eV/Å. The charges from −2 to +2 were tried. The screened hybrid is a single point on HSE06's structure. It is r²SCAN with a share of exact exchange that follows the sheet's calculated screening, from 5% at short range to 100% at long range. Spin–orbit coupling is only in the values that name it, which are single points with any moment along the normal. Each listed charge's lowest state in the main cell was tested by our DFT code's search for lower electronic states. A charged cell is corrected to a lone defect by our own form of the dielectric-slab correction (after Komsa and others, Phys. Rev. X 4, 031044), with r²SCAN+rVV10's static polarisabilities and the far atoms' potentials.", "lab_check_and_known_error": "This kind missed its lab check for levels, sites and ionisation energies, and passed it for the type of doping. The levels were measured by tunnelling in Mo and W dichalcogenides on substrates, while these sheets are free, and are themselves uncertain by 0.1 to 0.35 eV. With spin–orbit shifts added, HSE06's one-electron levels missed 21 measured depths by 0.30 eV on average (14% of the gap, against a mark of 10%), mostly by being shallower, and ordered 87% of clearly different pairs rightly. Its charge transition levels missed 12 by 0.29 eV (15%), the screened hybrid's by 0.27 (14%), and both ordered only 55% rightly. HSE06 had the measured type of doping in 24 of 26 cases, and the site, shape or spin in 10 of 14, some of them measured on thicker crystals, and two hosts' ionisation energies missed by 3% on average. Before doubtful measurements were set aside those were 25 of 29, 10 of 15 and, for three hosts, 6%. No formation energy was checked against a measurement. In r²SCAN+rVV10, and mostly in Mo and W dichalcogenides, a cell about twice as large moved formation energies and levels by 0.02 eV on average (under 1% of the mean energy or gap), though a shallow carrier's can move by 0.2. In that functional VASP repeated 49 formation energies to 0.02 eV on average (0.7% of their mean size), and 99 levels to under 0.01 eV (0.3% of the gap). In 59 cases from across this kind, a search with three times the starts found an HSE06 state that was over 0.1 eV lower (4% of a typical gap) at 10 of 195 charges, by up to 0.85 eV, though at none in a Mo or W dichalcogenide.", "definitions": "A defect counts as named while its guests stay near their sites and no other atom leaves its own by most of a bond. Other defects of the same atoms, such as swaps, weren't searched in full. Charge transition levels are thermodynamic, between the lowest shapes and spins found at each charge, and include the weakly screened energy of charging a sheet in vacuum. Of the band gaps, only the screened hybrid's and G₀W₀'s have that energy too, so a level just beyond another method's edge (a negative depth) can be inside a free sheet's gap. The screened hybrid's depths can be a few tenths of an eV too large, as its gap is mostly wider than G₀W₀'s and lacks spin–orbit coupling. A substrate or a dielectric would narrow the gap, and make donors and acceptors shallower. A carrier spreads over the cell if its mean weight on the outer half of the atoms is over 60% of that on all. A charge that is only such a carrier isn't counted, and a method that doesn't hold a charge has no value for its levels. A defect that is positive at mid-gap acts as a donor, and one that is negative as an acceptor, while a neutral one may still be a deep trap. There two charges are given where a level lies within 0.1 eV, and a neutral defect's spread carrier counts as given up. The screening length is 2π times the in-plane polarisability. One-electron levels are Kohn–Sham eigenvalues above that method's valence band, aligned by the far atoms with no charge correction. They're among the ten bands on either side of the last filled one, less those that spread over the cell. Without spin or spin–orbit coupling each holds two electrons. HSE06's solid reservoirs have r²SCAN+rVV10's cells, which are scaled to its own minimum unless they hold layers, chains or molecules. In a limit that is rich in one of the host's elements, the monolayer sets the other's, and no further compound is considered. A method in which the monolayer is unstable against its elements has no such limits. Heights count from the bent sheet, and nearest atoms are in Å from the defect's middle, with z along the normal. Moments are Hirshfeld's. A small v is a vacancy.", "notes": ["HSE06 suits metals poorly, so its formation energies that rest on metallic Re are less sure, though the levels don't rest on that. In HSE06, r²SCAN+rVV10 and rev-vdW-DF2 that metal has a cohesion of about 6.8, 8.0 and 8.1 eV an atom.", "Re_Te(+1) has another spin within 0.05 eV in HSE06, so its spin is undecided.", "Re_Te(+1) has opposed moments in HSE06, which favours them, so it may be a broken-symmetry stand-in for the true spin state. Its largest moment is 1.1 μB there, and 0.9 in r²SCAN+rVV10.", "Re_Te(-1) has opposed moments in HSE06, which favours them, so it may be a broken-symmetry stand-in for the true spin state. Its largest moment is 1.6 μB there, and 1.3 in r²SCAN+rVV10.", "In HSE06 the level to the charge -2 lies well inside the conduction band, and isn't listed.", "In HSE06 the charge +1 is stable over less than 0.15 eV, which is within the method's error."], "host_values": {"lattice_constants_Å": {"HSE06": [3.512], "r²SCAN+rVV10": [3.54], "rev-vdW-DF2": [3.538]}, "bonds_in_HSE06_Å": {"Mo–Te": [2.7]}, "band_gap_eV": {"HSE06": 1.57, "screened hybrid": 1.9, "r²SCAN+rVV10": 1.17, "rev-vdW-DF2": 1.11, "r²SCAN+rVV10 with spin–orbit coupling": 1.04, "G₀W₀ from r²SCAN, on HSE06's structure": 1.67}, "valence_band_from_the_vacuum_eV": {"HSE06": -5.22, "screened hybrid": -5.4, "r²SCAN+rVV10": -5.08, "rev-vdW-DF2": -5.08, "r²SCAN+rVV10 with spin–orbit coupling": -4.95}, "static_screening_length_in_r²SCAN+rVV10_Å": 67.6, "carriers_trapped_by_the_perfect_sheet": {"about": "In the same cells and methods, the sheet with no defect was searched for a pair of holes or of electrons that traps itself, from joined atoms and broken bonds, and in HSE06 for a single carrier, from a few distortions. A positive depth means that they are lower trapped than in the band, and a negative one that the state is metastable. No barrier to trapping was calculated, and none of this was checked against a measurement.", "states": [{"carriers": "an electron", "structure_in_HSE06": "No bond is made or broken. The largest moment is 0.78 μB, on Mo.", "transition": "(0/-1)", "below_the_conduction_band_eV": {"HSE06": -0.06, "screened hybrid": 0.02}}, {"carriers": "two electrons", "structure_in_HSE06": "No bond is made or broken. The largest moment is 0.80 μB, on Mo.", "transition": "(0/-2)", "below_the_conduction_band_eV": {"HSE06": -0.33, "screened hybrid": -0.24}}]}, "formation_energy_eV_per_formula_unit": {"HSE06": -1.0, "r²SCAN+rVV10": -0.66, "rev-vdW-DF2": -0.53}}, "formation_energy_when_neutral_eV": {"from hcp Re and solid Te (P3_121)": {"HSE06": 4.53, "r²SCAN+rVV10": 4.61, "rev-vdW-DF2": 4.43}, "on the two limits": "They are lower bounds, since a guest's own compounds with the host's elements may form first, which can raise them by several eV.", "Mo-rich, with Re from hcp Re": {"HSE06": 4.03, "r²SCAN+rVV10": 4.28, "rev-vdW-DF2": 4.16}, "Te-rich, with Re from hcp Re": {"HSE06": 4.53, "r²SCAN+rVV10": 4.61, "rev-vdW-DF2": 4.43}}, "charge_with_the_Fermi_level_at_mid_gap": {"HSE06": "0", "screened hybrid": "0", "r²SCAN+rVV10": "0", "rev-vdW-DF2": "0"}, "charges_stable_within_the_gap": {"HSE06": [1, 0, -1], "screened hybrid": [1, 0, -1]}, "charge_transition_levels": [{"transition": "(+2/+1)", "from_the_vacuum_eV": {"HSE06": -5.54, "screened hybrid": -5.47, "r²SCAN+rVV10": -5.49, "rev-vdW-DF2": -5.46, "r²SCAN+rVV10 with spin–orbit coupling": -5.47}, "above_the_valence_band_eV": {"HSE06": -0.33, "screened hybrid": -0.07, "r²SCAN+rVV10": -0.42, "rev-vdW-DF2": -0.38, "r²SCAN+rVV10 with spin–orbit coupling": -0.53}, "below_the_conduction_band_eV": {"HSE06": 1.9, "screened hybrid": 1.98, "r²SCAN+rVV10": 1.59, "rev-vdW-DF2": 1.49, "r²SCAN+rVV10 with spin–orbit coupling": 1.56}}, {"transition": "(+1/0)", "from_the_vacuum_eV": {"HSE06": -5.08, "screened hybrid": -5.04, "r²SCAN+rVV10": -5.08, "rev-vdW-DF2": -5.14, "r²SCAN+rVV10 with spin–orbit coupling": -5.05}, "above_the_valence_band_eV": {"HSE06": 0.13, "screened hybrid": 0.36, "r²SCAN+rVV10": 0.0, "rev-vdW-DF2": -0.06, "r²SCAN+rVV10 with spin–orbit coupling": -0.11}, "below_the_conduction_band_eV": {"HSE06": 1.44, "screened hybrid": 1.55, "r²SCAN+rVV10": 1.17, "rev-vdW-DF2": 1.17, "r²SCAN+rVV10 with spin–orbit coupling": 1.15}}, {"transition": "(0/-1)", "from_the_vacuum_eV": {"HSE06": -4.2, "screened hybrid": -4.15, "r²SCAN+rVV10": -4.19, "rev-vdW-DF2": -4.14, "r²SCAN+rVV10 with spin–orbit coupling": -4.17}, "above_the_valence_band_eV": {"HSE06": 1.01, "screened hybrid": 1.25, "r²SCAN+rVV10": 0.89, "rev-vdW-DF2": 0.94, "r²SCAN+rVV10 with spin–orbit coupling": 0.77}, "below_the_conduction_band_eV": {"HSE06": 0.56, "screened hybrid": 0.65, "r²SCAN+rVV10": 0.29, "rev-vdW-DF2": 0.17, "r²SCAN+rVV10 with spin–orbit coupling": 0.26}}], "agreement_of_the_methods": "HSE06, r²SCAN+rVV10 and rev-vdW-DF2 agree on the sign of the formation energy from the elements, and span 0.18 eV, or 4% of the largest. HSE06, screened hybrid, r²SCAN+rVV10 and rev-vdW-DF2 agree on its charge at mid-gap. From the vacuum, the 4 functionals' (+2/+1) levels span 0.08 eV, or 5% of HSE06's gap. From the vacuum, the 4 functionals' (+1/0) levels span 0.10 eV, or 6% of HSE06's gap. From the vacuum, the 4 functionals' (0/-1) levels span 0.06 eV, or 4% of HSE06's gap.", "states": [{"charge": 2, "method": "HSE06", "net_spin_μB": 1, "structure": "One Re lies 0.62 Å inwards from a site of Te, with 3 Mo at 2.44 Å and 1 Te at 2.97 Å.", "largest_moments_μB": ["Re 1.07", "Mo -0.15", "Mo -0.15", "Mo -0.15", "Te 0.12"], "Bader_charges_e": ["Re -0.08"], "one_electron_levels_in_the_gap_eV": {"HSE06": ["0.87 (×2): up, empty, 51% on Mo, 26% on Te, 24% on Re", "1.11 (×2): up, empty, 65% on Mo, 25% on Te, 10% on Re", "1.04 (×2): down, empty, 60% on Mo, 29% on Te, 11% on Re", "1.13 (×2): down, empty, 58% on Mo, 22% on Te, 20% on Re", "1.32: down, empty, 37% on Re, 37% on Te, 26% on Mo", "1.50: down, empty, 64% on Mo, 34% on Te"], "r²SCAN+rVV10 with spin–orbit coupling": ["0.46 (×2): empty", "0.58 (×2): empty", "0.62 (×2): empty", "0.66 (×2): empty", "0.82: empty", "1.02: empty"]}, "charge_correction_eV": 2.57, "nearest_atoms": ["Re 0.00 0.00 1.11", "Mo 0.01 -2.12 -0.09", "Mo 1.84 1.06 -0.09", "Mo -1.84 1.06 -0.10", "Te 0.00 0.00 -1.85", "Te 3.48 0.00 1.78", "Te 1.74 3.01 1.78", "Te -1.73 -3.00 1.78", "Te -3.47 0.00 1.78", "Te -1.73 3.01 1.78", "Te 1.75 -3.00 1.78", "Mo -3.45 -1.99 -0.05", "Mo 0.01 3.99 -0.05", "Mo 3.46 -1.99 -0.05"]}, {"charge": 1, "method": "HSE06", "net_spin_μB": 0, "structure": "One Re lies 0.68 Å inwards and 0.53 Å sideways from a site of Te, with 3 Mo at 2.42 (×2) and 2.59 Å and 3 Te at 2.95 and 3.04 (×2) Å.", "largest_moments_μB": ["Re -1.07", "Mo 0.56", "Mo 0.56", "Mo 0.14", "Te -0.13", "Mo -0.07", "Mo -0.07"], "Bader_charges_e": ["Re -0.11"], "one_electron_levels_in_the_gap_eV": {"HSE06": ["1.14: up, empty, 60% on Mo, 22% on Te, 18% on Re", "1.38: up, empty, 42% on Mo, 31% on Te, 27% on Re", "1.44: up, empty, 66% on Mo, 23% on Te, 11% on Re", "0.74: down, empty, 60% on Mo, 27% on Te, 13% on Re", "0.96: down, empty, 58% on Mo, 23% on Te, 19% on Re"], "r²SCAN+rVV10 with spin–orbit coupling": ["0.34: empty", "0.54: empty", "0.65: empty", "0.86: empty", "0.92: empty"]}, "charge_correction_eV": 0.65, "nearest_atoms": ["Re 0.00 0.00 1.03", "Mo 0.57 -1.99 -0.22", "Mo -1.43 1.49 -0.23", "Mo 2.06 1.19 0.01", "Te 0.37 0.21 -1.89", "Te -2.94 0.29 1.75", "Te -1.22 -2.70 1.75", "Te 3.84 0.20 1.77", "Te 2.10 3.23 1.77", "Te 2.23 -2.82 1.72", "Te -1.32 3.34 1.72", "Mo -3.03 -1.75 -0.04"], "next_states_found": [{"higher_by_eV": {"HSE06": 0.03}, "net_spin_μB": 2, "structure": "One Re lies 0.67 Å inwards and 0.54 Å sideways from a site of Te, with 4 Mo at 2.42 (×2), 2.60 and 3.62 Å and 3 Te at 2.95 and 3.02 (×2) Å."}, {"higher_by_eV": {"HSE06": 0.11}, "net_spin_μB": 0, "structure": "One Re lies 0.85 Å inwards and 0.80 Å sideways from a site of Te, with 4 Mo at 2.41 (×2), 2.81 and 3.35 Å and 3 Te at 2.70 and 2.84 (×2) Å."}]}, {"charge": 0, "method": "HSE06", "net_spin_μB": 1, "structure": "One Re lies 0.70 Å inwards and 0.70 Å sideways from a site of Te, with 4 Mo at 2.40 (×2), 2.73 and 3.49 Å and 3 Te at 2.91 (×2) and 2.96 Å.", "largest_moments_μB": ["Re 1.09", "Mo -0.21", "Mo -0.20", "Mo -0.13", "Te 0.11", "Mo 0.08", "Mo 0.08"], "Bader_charges_e": ["Re -0.12"], "one_electron_levels_in_the_gap_eV": {"HSE06": ["0.12: up, filled, 61% on Mo, 31% on Te, 7% on Re", "1.05: up, empty, 59% on Mo, 21% on Te, 20% on Re", "0.07: down, filled, 69% on Mo, 28% on Te", "1.24: down, empty, 63% on Mo, 22% on Te, 16% on Re", "1.40: down, empty, 43% on Mo, 31% on Te, 26% on Re"], "r²SCAN+rVV10 with spin–orbit coupling": ["0.04 (×2): filled", "0.61: empty", "0.74: empty", "0.89: empty"]}, "nearest_atoms": ["Re 0.00 0.00 1.02", "Mo 0.80 -1.89 -0.21", "Mo -1.24 1.64 -0.21", "Mo 2.18 1.26 -0.01", "Te -1.04 -2.61 1.76", "Te -2.78 0.41 1.76", "Te 0.51 0.30 -1.88", "Te 2.21 3.30 1.75", "Te 3.96 0.26 1.75", "Mo -2.89 -1.66 0.00", "Te -1.18 3.46 1.74", "Te 2.40 -2.75 1.74", "Te -1.18 -2.72 -1.87", "Te -2.95 0.34 -1.87"], "next_states_found": [{"higher_by_eV": {"HSE06": 0.31}, "net_spin_μB": 3, "structure": "One Re lies 0.62 Å inwards and 0.61 Å sideways from a site of Te, with 4 Mo at 2.46 (×2), 2.72 and 3.53 Å and 3 Te at 2.96 Å. Its moments are opposed (a broken-symmetry state), so this isn't a true gap between multiplets."}]}, {"charge": -1, "method": "HSE06", "net_spin_μB": 2, "structure": "One Re lies 0.68 Å inwards and 0.71 Å sideways from a site of Te, with 4 Mo at 2.41 (×2), 2.77 and 3.54 Å and 3 Te at 2.89 (×2) and 2.96 Å.", "largest_moments_μB": ["Re 1.55", "Mo 0.66", "Mo -0.35", "Mo -0.35", "Mo -0.31", "Mo 0.22", "Mo 0.22"], "Bader_charges_e": ["Re -0.10"], "one_electron_levels_in_the_gap_eV": {"HSE06": ["0.01: up, filled, 52% on Mo, 32% on Te, 16% on Re", "0.19: up, filled, 58% on Mo, 32% on Te, 10% on Re", "0.47: up, filled, 62% on Mo, 24% on Te, 14% on Re", "0.12: down, filled, 67% on Mo, 29% on Te"], "r²SCAN+rVV10 with spin–orbit coupling": ["0.00: filled", "0.09 (×2): filled", "0.42: filled", "0.95: empty"]}, "charge_correction_eV": 0.64, "nearest_atoms": ["Re 0.00 0.00 1.04", "Mo 0.83 -1.89 -0.20", "Mo -1.22 1.66 -0.21", "Mo 2.21 1.28 -0.02", "Te -1.04 -2.61 1.75", "Te -2.78 0.41 1.75", "Te 0.51 0.30 -1.86", "Te 3.97 0.27 1.75", "Te 2.22 3.30 1.75", "Mo -2.93 -1.69 -0.01", "Te -1.17 3.47 1.74", "Te 2.42 -2.75 1.74", "Te -1.17 -2.71 -1.85", "Te -2.94 0.35 -1.85"], "next_states_found": [{"higher_by_eV": {"HSE06": 0.11}, "net_spin_μB": 0, "structure": "One Re lies 0.67 Å inwards and 0.63 Å sideways from a site of Te, with 3 Mo at 2.40 (×2) and 2.71 Å and 3 Te at 2.91 (×2) and 2.98 Å. Its moments are opposed (a broken-symmetry state), so this isn't a true gap between multiplets."}, {"higher_by_eV": {"HSE06": 0.23}, "net_spin_μB": 0, "structure": "One Re lies 0.70 Å inwards and 0.82 Å sideways from a site of Te, with 4 Mo at 2.35 (×2), 2.83 and 3.36 Å and 3 Te at 2.84 (×2) and 3.05 Å."}]}], "lowest_neutral_shapes_of_the_search": [{"method": "r²SCAN+rVV10, roughly, in the small cell", "above_the_lowest_eV": 0.0, "net_spin_μB": 1, "structure": "One Re lies 0.69 Å inwards and 0.71 Å sideways from a site of Te, with 4 Mo at 2.39 (×2), 2.75 and 3.53 Å and 3 Te at 2.94 (×2) and 2.96 Å."}, {"method": "r²SCAN+rVV10, roughly, in the small cell", "above_the_lowest_eV": 1.26, "net_spin_μB": 1, "structure": "One Re lies 1.16 Å inwards and 0.34 Å sideways from a site of Te, with 3 Mo at 2.32, 2.48 and 2.55 Å and 2 Te at 2.57 and 3.33 Å. Of the host's atoms, these have drawn together: Mo–Mo from 3.54 to 3.17 Å and Mo–Mo from 3.54 to 3.19 Å. Of the host's atoms, these have drawn apart: Mo–Te from 2.72 to 3.46 Å."}], "run_times": ["r²SCAN+rVV10 single point in our DFT code (36 atoms): 14 s on 4 vCPUs (AMD EPYC).", "r²SCAN+rVV10 rough relaxations of the search, up to eight in turn, in our DFT code, 18 runs (36 atoms): 127 to 2,037 s each on 4 vCPUs (AMD EPYC, AMD EPYC 9755).", "relaxations with a learned potential, and not DFT (36 atoms): 12 s on one shared H100.", "r²SCAN+rVV10 single point in our DFT code, 7 runs (108 atoms): 43 to 259 s each on 16 vCPUs (AMD EPYC, AMD EPYC 9755, Intel Xeon 6975P-C).", "r²SCAN+rVV10 relaxation in our DFT code, 14 runs (108 atoms): 188 to 833 s each on 16 vCPUs (AMD EPYC 9755, Intel Xeon Platinum 8488C).", "HSE06 single point in our DFT code (108 atoms): 14 s on one H100.", "HSE06 relaxation in our DFT code, 17 runs (108 atoms): 15 to 55 s each on one H100.", "HSE06 search for a lower electronic state in our DFT code, 5 runs (108 atoms): 44 to 67 s each on one H100.", "r²SCAN+rVV10 search for a lower electronic state in our DFT code, 6 runs (108 atoms): 484 to 1,035 s each on 16 vCPUs (AMD EPYC, AMD EPYC 9755).", "screened hybrid single point in our DFT code (108 atoms): 31 s on one H200.", "screened hybrid single point with a search for a lower electronic state in our DFT code, 5 runs (108 atoms): 119 to 197 s each on one H100.", "rev-vdW-DF2 single point in our DFT code (108 atoms): 26 s on 16 vCPUs (AMD EPYC).", "rev-vdW-DF2 relaxation with a search for a lower electronic state in our DFT code, 5 runs (108 atoms): 240 to 520 s each on 16 vCPUs (AMD EPYC 9755, Intel Xeon 6975P-C).", "r²SCAN+rVV10 spin–orbit single point in our DFT code (108 atoms): 15 s on one H200.", "r²SCAN+rVV10 spin–orbit single point with a search for a lower electronic state in our DFT code, 5 runs (108 atoms): 44 to 64 s each on one H100."]}